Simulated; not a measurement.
{"material": "amorphous P₀.₇Si₀.₃O₂.₃₅ on Si₃Ge", "family": "amorphous insulators on silicon, germanium and other cubic channels", "design": {"channel": "Si3Ge", "host": "P", "guest": "Si", "share": 0.3, "nitrogen": 0}, "what": "one cell of amorphous P₀.₇Si₀.₃O₂.₃₅", "formula": "O80P24Si10", "method": "Quenched from the melt with the learned potential PET-MAD, which also gave the vibrations, and relaxed with its cell in r²SCAN (our DFT code). The gap with vibrations is from one snapshot, so its difference from the gap at rest is noisy. A gap is at Γ. It passes over one filled level for every 20 anions, and up to as many empty ones that are spread over fewer than ten atoms. The optical permittivity is from r²SCAN in VASP.", "check_against_measurements": {"summary": "This method failed its check, against internal photoemission from one group on 12 channels and photoemission from seven groups on silicon. Between channels, a change in the insulator's conduction edge over the channel's valence edge was 0.68 eV off (root mean square), where 0.5 was allowed and predicting no change gives 0.70. A change of insulator was 0.69 eV off for electrons, against 0.64, and 0.87 for holes, against 0.92. Without silica, both were about twice as far off as predicting no change. Against internal photoemission, the conduction edges of insulators other than silica lay 0.5 eV too low on silicon, on average, and 0.5 eV too high on germanium. Barriers for holes were 0.7 eV too high on average, and Al₂O₃'s and HfO₂'s on silicon 0.9 to 2.3 eV too high. Nine of the alloy channels weren't compared, SiGe among them. The channel's gap, which the barrier for electrons subtracts, is unchecked, as are the density, the permittivity and the bonds.", "properties": {}}, "caveats": ["By our own rule, a cell is partly crystallised if its cations' strongest Bragg peak is over half a perfect crystal's. Glassy ones have 0.15 to 0.4 of it, and some lie between.", "The hybrid's gaps of these glasses can miss those of real films by about 2 eV either way. Silica's is 9.9 eV against a measured 8.9 (Afanas'ev and Stesmans, 2000)."], "quench_ps": 13.8, "partly_crystallised": false, "density_g_cm3": 2.19, "optical_permittivity_zz": 2.144, "gap_ev": {"r2scan": 5.34, "hse06": 6.472, "dielectric_dependent_pbe0": 9.534, "dielectric_dependent_pbe0_with_vibrations": 8.986}, "cations": {"P": {"anions_around": 4.0, "median_bond_angstrom": 1.564}, "Si": {"anions_around": 4.5, "median_bond_angstrom": 1.642}}, "largest_force_left_ev_angstrom": 0.05, "structure_from_learned_potential": {"lattice_angstrom": [[12.507, 0.0, 0.0], [0.0, 12.507, 0.0], [0.0, 0.0, 12.507]], "sites_fractional": [["P", 0.4825, 0.646, 0.6058], ["O", 0.5588, 0.9694, 0.9046], ["O", 0.9765, 0.8696, 0.245], ["O", 0.4893, 0.3969, 0.6807], ["O", 0.5827, 0.4175, 0.4848], ["O", 0.3251, 0.682, 0.8501], ["P", 0.258, 0.4623, 0.2853], ["P", 0.7997, 0.2705, 0.3821], ["O", 0.1198, 0.6575, 0.8574], ["O", 0.8162, 0.6461, 0.9075], ["O", 0.5989, 0.1198, 0.2404], ["O", 0.8952, 0.1844, 0.7817], ["O", 0.4184, 0.2493, 0.995], ["O", 0.4822, 0.7975, 0.8115], ["O", 0.9562, 0.7677, 0.8173], ["O", 0.5509, 0.3303, 0.8707], ["O", 0.4602, 0.752, 0.566], ["O", 0.5893, 0.3436, 0.072], ["O", 0.7428, 0.1058, 0.6009], ["O", 0.4957, 0.1737, 0.4106], ["P", 0.8848, 0.8689, 0.1759], ["P", 0.3092, 0.287, 0.9443], ["O", 0.3026, 0.6869, 0.0623], ["O", 0.9595, 0.7164, 0.563], ["P", 0.5436, 0.2806, 0.9875], ["P", 0.2962, 0.5599, 0.078], ["O", 0.0491, 0.3623, 0.4612], ["O", 0.768, 0.7701, 0.7535], ["O", 0.0303, 0.5561, 0.4907], ["O", 0.7535, 0.3899, 0.3679], ["O", 0.3999, 0.3221, 0.5121], ["O", 0.1912, 0.9928, 0.8549], ["O", 0.6398, 0.7826, 0.0803], ["O", 0.0164, 0.2466, 0.6308], ["Si", 0.2298, 0.6824, 0.9438], ["Si", 0.455, 0.9195, 0.8467], ["O", 0.8622, 0.2314, 0.2934], ["O", 0.2243, 0.3474, 0.2513], ["O", 0.6144, 0.6187, 0.6017], ["P", 0.5887, 0.1981, 0.324], ["P", 0.1188, 0.4682, 0.4728], ["O", 0.4618, 0.6202, 0.7257], ["Si", 0.4134, 0.0964, 0.6736], ["O", 0.3614, 0.4733, 0.3382], ["O", 0.3595, 0.9189, 0.9345], ["O", 0.209, 0.554, 0.9855], ["Si", 0.6396, 0.0687, 0.9057], ["P", 0.6544, 0.0662, 0.6648], ["O", 0.925, 0.4417, 0.6109], ["O", 0.6557, 0.1091, 0.7834], ["P", 0.2751, 0.2262, 0.2481], ["P", 0.7162, 0.6576, 0.5444], ["Si", 0.9459, 0.5733, 0.5917], ["Si", 0.6259, 0.4141, 0.363], ["O", 0.5137, 0.6264, 0.9198], ["P", 0.4489, 0.6796, 0.8405], ["O", 0.3447, 0.3506, 0.8409], ["O", 0.3914, 0.4933, 0.0715], ["Si", 0.958, 0.3333, 0.5508], ["P", 0.3878, 0.2093, 0.4616], ["P", 0.2373, 0.9267, 0.9632], ["O", 0.0988, 0.1641, 0.794], ["P", 0.7266, 0.77, 0.155], ["O", 0.8544, 0.2779, 0.4947], ["O", 0.2012, 0.4622, 0.5552], ["O", 0.0456, 0.8983, 0.5538], ["O", 0.7545, 0.0342, 0.9579], ["O", 0.6047, 0.5265, 0.3013], ["O", 0.2318, 0.5396, 0.1882], ["O", 0.7258, 0.7797, 0.5548], ["O", 0.8095, 0.5961, 0.5894], ["O", 0.3863, 0.2285, 0.2113], ["O", 0.0076, 0.051, 0.6652], ["O", 0.1916, 0.8134, 0.9431], ["O", 0.1559, 0.4962, 0.3564], ["O", 0.8851, 0.9545, 0.0825], ["Si", 0.7575, 0.8565, 0.657], ["O", 0.8695, 0.9148, 0.6388], ["O", 0.1569, 0.7429, 0.4914], ["O", 0.6625, 0.9378, 0.6829], ["O", 0.5413, 0.0812, 0.6202], ["O", 0.8495, 0.758, 0.1158], ["O", 0.2697, 0.1061, 0.7081], ["O", 0.269, 0.1701, 0.8989], ["O", 0.42, 0.9849, 0.7426], ["O", 0.2278, 0.3324, 0.0116], ["O", 0.3677, 0.1278, 0.5499], ["O", 0.4365, 0.5459, 0.548], ["O", 0.2922, 0.2113, 0.3894], ["O", 0.5688, 0.3189, 0.2969], ["O", 0.211, 0.9828, 0.0603], ["O", 0.9491, 0.9985, 0.896], ["P", 0.0465, 0.6922, 0.7711], ["P", 0.2087, 0.1073, 0.8113], ["O", 0.7641, 0.8729, 0.2253], ["O", 0.5945, 0.1661, 0.9754], ["O", 0.7185, 0.6716, 0.2352], ["O", 0.9187, 0.0379, 0.478], ["P", 0.6312, 0.645, 0.3229], ["O", 0.1053, 0.7631, 0.688], ["P", 0.0696, 0.7741, 0.5599], ["P", 0.953, 0.9824, 0.5729], ["Si", 0.4745, 0.4201, 0.5546], ["P", 0.8579, 0.9659, 0.9591], ["O", 0.1882, 0.1533, 0.2237], ["O", 0.4445, 0.2005, 0.7441], ["O", 0.7139, 0.6313, 0.4241], ["O", 0.9938, 0.5957, 0.7166], ["P", 0.9914, 0.1644, 0.7212], ["O", 0.6892, 0.2067, 0.4055], ["O", 0.5476, 0.7221, 0.3407], ["Si", 0.4586, 0.3216, 0.7797], ["P", 0.8354, 0.7479, 0.8573], ["O", 0.8121, 0.8506, 0.9261]]}, "structure_after_r2scan": {"lattice_angstrom": [[12.021, -0.111, -0.7], [-0.111, 12.21, -0.03], [-0.7, -0.03, 11.947]], "sites_fractional": [["P", 0.4799, 0.6517, 0.6208], ["O", 0.6025, 0.9874, 0.9181], ["O", 0.9255, 0.8012, 0.2657], ["O", 0.462, 0.4005, 0.6551], ["O", 0.5413, 0.4316, 0.4713], ["O", 0.3646, 0.6863, 0.8846], ["P", 0.2374, 0.4555, 0.3091], ["P", 0.7711, 0.2681, 0.3458], ["O", 0.1615, 0.6721, 0.844], ["O", 0.8847, 0.6866, 0.9397], ["O", 0.5557, 0.117, 0.1899], ["O", 0.9137, 0.0733, 0.7695], ["O", 0.4345, 0.2786, 0.0008], ["O", 0.5294, 0.7955, 0.8421], ["O", 0.001, 0.8044, 0.8203], ["O", 0.5532, 0.3551, 0.8612], ["O", 0.4663, 0.7679, 0.6009], ["O", 0.6174, 0.3811, 0.0738], ["O", 0.757, 0.1395, 0.596], ["O", 0.4701, 0.1311, 0.3752], ["P", 0.84, 0.8559, 0.1931], ["P", 0.3149, 0.2934, 0.9355], ["O", 0.342, 0.6779, 0.1008], ["O", 0.9747, 0.6842, 0.5135], ["P", 0.5626, 0.3115, 0.9858], ["P", 0.3017, 0.5569, 0.115], ["O", 0.0706, 0.341, 0.5022], ["O", 0.7973, 0.7864, 0.7636], ["O", 0.0927, 0.5301, 0.5816], ["O", 0.718, 0.3831, 0.3677], ["O", 0.4008, 0.2836, 0.4901], ["O", 0.1993, 0.9835, 0.8692], ["O", 0.5488, 0.8408, 0.0936], ["O", 0.9672, 0.2436, 0.6556], ["Si", 0.2638, 0.6872, 0.9661], ["Si", 0.4941, 0.9216, 0.8585], ["O", 0.8129, 0.2509, 0.239], ["O", 0.1938, 0.3469, 0.2608], ["O", 0.611, 0.6143, 0.6065], ["P", 0.5529, 0.1808, 0.2911], ["P", 0.1484, 0.4455, 0.514], ["O", 0.4802, 0.6155, 0.7482], ["Si", 0.4262, 0.0851, 0.6661], ["O", 0.3497, 0.4548, 0.3783], ["O", 0.3905, 0.9242, 0.9336], ["O", 0.212, 0.5655, 0.0071], ["Si", 0.6738, 0.0993, 0.9159], ["P", 0.6761, 0.0906, 0.6631], ["O", 0.9072, 0.4428, 0.5771], ["O", 0.6831, 0.1363, 0.7869], ["P", 0.2211, 0.2096, 0.2318], ["P", 0.7041, 0.66, 0.5427], ["Si", 0.9516, 0.5713, 0.5919], ["Si", 0.5838, 0.409, 0.3529], ["O", 0.5627, 0.6188, 0.9532], ["P", 0.4904, 0.6759, 0.8685], ["O", 0.3369, 0.351, 0.8227], ["O", 0.3811, 0.4686, 0.128], ["Si", 0.9459, 0.3222, 0.5452], ["P", 0.3726, 0.1726, 0.4404], ["P", 0.2765, 0.9328, 0.9825], ["O", 0.1103, 0.1488, 0.7717], ["P", 0.6508, 0.8034, 0.1551], ["O", 0.8626, 0.2606, 0.4511], ["O", 0.2643, 0.4161, 0.56], ["O", 0.0439, 0.8807, 0.4977], ["O", 0.7989, 0.0792, 0.9796], ["O", 0.5707, 0.5198, 0.2767], ["O", 0.2263, 0.5501, 0.2218], ["O", 0.7083, 0.7861, 0.5553], ["O", 0.8116, 0.6093, 0.5898], ["O", 0.3252, 0.2119, 0.1809], ["O", 0.0206, 0.0554, 0.5968], ["O", 0.2249, 0.8156, 0.98], ["O", 0.1476, 0.4919, 0.3907], ["O", 0.879, 0.9591, 0.1299], ["Si", 0.7715, 0.8651, 0.6546], ["O", 0.8901, 0.8983, 0.6124], ["O", 0.1782, 0.7289, 0.4708], ["O", 0.6943, 0.9619, 0.6841], ["O", 0.554, 0.0954, 0.6121], ["O", 0.7624, 0.7848, 0.0958], ["O", 0.2793, 0.0733, 0.7051], ["O", 0.2909, 0.1648, 0.8968], ["O", 0.4563, 0.9748, 0.7386], ["O", 0.2221, 0.3347, 0.9877], ["O", 0.3612, 0.0885, 0.5337], ["O", 0.4095, 0.5679, 0.5493], ["O", 0.2591, 0.1703, 0.3679], ["O", 0.5222, 0.3051, 0.284], ["O", 0.274, 0.9974, 0.0827], ["O", 0.0109, 0.0397, 0.998], ["P", 0.0676, 0.7123, 0.7658], ["P", 0.2236, 0.0914, 0.8083], ["O", 0.7242, 0.8855, 0.2442], ["O", 0.6166, 0.1962, 0.9768], ["O", 0.6443, 0.6913, 0.2196], ["O", 0.8816, 0.002, 0.4234], ["P", 0.58, 0.6402, 0.3143], ["O", 0.1115, 0.7699, 0.663], ["P", 0.0827, 0.7593, 0.5252], ["P", 0.9491, 0.9628, 0.522], ["Si", 0.4139, 0.4269, 0.5204], ["P", 0.8987, 0.0018, 0.0072], ["O", 0.1103, 0.1629, 0.2017], ["O", 0.4458, 0.1985, 0.7379], ["O", 0.686, 0.6354, 0.4151], ["O", 0.9858, 0.619, 0.7235], ["P", 0.9905, 0.1266, 0.7018], ["O", 0.6709, 0.1859, 0.3721], ["O", 0.4858, 0.6977, 0.3488], ["Si", 0.4513, 0.3279, 0.7608], ["P", 0.8832, 0.7847, 0.8731], ["O", 0.8603, 0.897, 0.9277]]}, "run_times": ["r²SCAN and HSE06 on the channel's crystal in our DFT code (8 atoms): 120 s on 16 vCPUs (Intel Xeon).", "melt, quench and vibrations of the glass with PET-MAD, 6 runs (114 atoms): 2,326 to 2,442 s each on 4 vCPUs (AMD EPYC).", "r²SCAN relaxation of the glass in our DFT code, 5 runs (114 atoms): 423 to 877 s each on 16 vCPUs (AMD EPYC, Intel Xeon).", "levels of the glass in our DFT code, once with HSE06 and twice with dielectric-dependent PBE0, 5 runs (114 atoms): 280 to 1,039 s each on 16 vCPUs (AMD EPYC, Intel Xeon).", "r²SCAN relaxation of the glass in our DFT code, with no result: 3,830 s on 16 vCPUs (AMD EPYC).", "melt and quench of the insulator on the channel with PET-MAD, 10 runs (228 atoms): 974 to 1,493 s each on 16 vCPUs (AMD EPYC).", "r²SCAN relaxation of the stack in our DFT code, 10 runs (228 atoms): 219 to 529 s each on 16 vCPUs (Intel Xeon)."]}